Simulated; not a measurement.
{"material": "Zr₂Rh on AlN(0001)", "family": "contacts to nitride semiconductors", "design": {"semiconductor": "AlN", "face": "(0001)", "contact": "Zr2Rh"}, "name": "Zr₂Rh on AlN(0001)", "semiconductor": "AlN", "semiconductor_face": "(0001)", "contact": "Zr2Rh", "contact_structure": "relaxed from COD 1524522", "contact_space_group": "I4/mcm", "spin": "none, so any magnetic order is left out", "terminating_element": null, "segregated_element": null, "method": "Periodic cells of alternating semiconductor and contact, each with two interfaces and its own orientation of the contact, which takes the strain. The learned potential PET-MAD chose each cell's endings and arrangement. Our DFT code then relaxed all but the semiconductor's middle in r²SCAN (PAW, 480 eV). A barrier joins r²SCAN's Fermi level to the bulk's HSE06 band edges through the electrostatic potential in that middle, with spin–orbit coupling in the valence edge. It is the named face's, and the interface energy is the mean of that face's and the opposite one's. The interface energy is against the bulk semiconductor and the strained contact, whose strain energy is the learned potential's, at the chemical potentials given, which are in the middle of any range that is left free, and against the pure element for any added atoms. That with no reservoir has each cell at the potentials that favour it least, of those that the two crystals allow. A relaxation has settled once its forces are under 0.12 eV/Å and the next step promises under 0.03 eV, or once they are under 0.35 eV/Å and two steps have gained under 0.03 eV.", "check_against_measurements": {"summary": "This method failed its comparison with measurements on such contacts. Against published electron barriers of 13 contacts on GaN and AlN, it was 1.16 eV off (root mean square), though studies of n-type and p-type layers differ by more than that among themselves. Within one study, the difference between two contacts was 1.00 eV off, which is worse than the 0.42 eV of predicting none. AlGaN₂, BN, most compounds and interface energies are unchecked. That comparison came before the search was made to favour stoichiometric faces, and a rerun of most of its cases was still worse than predicting none. The calculated gaps of GaN and AlN are 3.15 and 5.61 eV, against a measured 3.43 (Liu et al., MRS Proceedings) and 6.02 (Physical Review B 82, 075208, 2010). So these values are this method's, and aren't known to be a real contact's.", "properties": {}}, "notes": ["on this polar face the barrier is rough, as the potential's slope in the semiconductor's middle is followed in a straight line to the face", "every interface is clean and at 0 K; the search lets the outer 3 to 4 Å of each crystal mix, which for a reactive metal can take up most or all of the contact, as that may be only 11 Å thick", "the search is short and can miss the lowest arrangement, and the barriers have no image lowering or band bending", "the k-mesh is shifted to leave out the zone's centre, so states at a band's very edge aren't sampled; a negative barrier means that the Fermi level lies in the band, and its size is rough", "VASP supplied the band edges' small steps from the k-mesh to the true extrema, and the spin–orbit shift", "in choosing the cells, any more or less N than a stoichiometric face has was priced at whichever end of the semiconductor's range of chemical potentials favours it least", "the search could add or remove outer atoms, so the element that meets the contact needn't be the one that usually ends this face"], "caution": "Some of these results are doubtful; see the notes after them.", "electron_barrier_eV": 2.86, "hole_barrier_eV": 2.74, "hse06_band_gap_eV": 5.61, "interface_energy_J_per_m2": 1.31, "interface_energy_with_no_reservoir_J_per_m2": 1.53, "values_are": "means over the cells", "cells_without_a_result": 0, "barrier_standard_error_eV": 0.14, "barrier_standard_error_is": "from the 0.27 eV by which such a contact's cells usually scatter", "chemical_potentials_against_the_elements_eV": {"Al": -1.63, "N": -1.63, "Zr": -0.44, "Rh": -0.89}, "cells": [{"contact_face": "(110)", "contact_strains_percent": [1.5, -4.9], "area_angstrom2": 25.1, "formula": "Al26N27Rh6Zr12", "electron_barrier_eV": 2.73, "hole_barrier_eV": 2.87, "interface_energy_J_per_m2": 0.82, "rough_electron_barrier_at_the_opposite_face_eV": 1.68, "k_mesh": [6, 6, 1], "largest_force_eV_per_angstrom": 0.081, "relaxation_settled": true, "thickest_mixed_layer_angstrom": 0.0, "contact_atoms": 18, "contact_atoms_over_3.6_angstrom_from_the_semiconductors": 12, "structure_from_the_learned_potential": {"lattice_angstrom": [[0.0, 5.38, 0.0], [-4.659, -2.69, 0.0], [0.043, 0.713, 35.937]], "species": ["Zr", "Zr", "Zr", "N", "N", "N", "Al", "Al", "Al", "N", "N", "N", "Al", "Al", "Al", "N", "N", "N", "Al", "Al", "Al", "N", "N", "N", "Al", "Al", "Al", "N", "N", "N", "Al", "Al", "Al", "N", "N", "N", "Al", "Al", "Al", "N", "N", "N", "Al", "Al", "Al", "N", "N", "N", "Al", "Al", "Al", "N", "N", "N", "Al", "Al", "Zr", "Rh", "Rh", "Zr", "Zr", "Zr", "Zr", "Rh", "Rh", "Zr", "Zr", "Zr", "Zr", "Rh", "Rh"], "cartesian_positions_angstrom": [[-3.106, 3.577, -13.171], [-1.582, 0.889, -12.042], [-4.628, 0.888, -12.044], [-1.506, 2.661, -10.339], [-0.047, 5.352, -10.34], [-3.107, 0.045, -10.33], [-4.616, -0.927, -9.657], [-1.596, 4.452, -9.658], [-3.106, 1.844, -9.661], [-4.652, -0.902, -7.794], [-1.56, 4.477, -7.795], [-3.106, 1.803, -7.795], [-3.106, 0.004, -7.162], [-1.551, 2.687, -7.16], [-0.004, -0.003, -7.16], [-3.106, 0.002, -5.289], [-0.002, -0.002, -5.288], [-1.552, 2.688, -5.288], [0.0, 1.792, -4.666], [-1.554, 4.482, -4.666], [-3.106, 1.794, -4.666], [0.0, 1.793, -2.781], [-1.553, 4.483, -2.781], [-3.106, 1.793, -2.781], [-3.106, 0.0, -2.193], [0.0, 0.0, -2.193], [-1.553, 2.69, -2.193], [-3.106, 0.0, -0.294], [0.0, 0.0, -0.294], [-1.553, 2.69, -0.294], [0.0, 1.793, 0.294], [-1.553, 4.483, 0.294], [-3.106, 1.793, 0.294], [0.0, 1.793, 2.193], [-1.553, 4.483, 2.193], [-3.106, 1.793, 2.193], [-3.106, 0.0, 2.781], [0.0, 0.0, 2.781], [-1.553, 2.69, 2.781], [-3.106, -0.002, 4.686], [-0.001, 0.001, 4.69], [-1.552, 2.691, 4.69], [0.001, 1.795, 5.266], [-1.554, 4.485, 5.266], [-3.106, 1.791, 5.257], [-3.105, 1.788, 7.166], [-4.657, -0.892, 7.184], [-1.553, -0.893, 7.184], [-1.564, 2.688, 7.734], [-4.646, 2.688, 7.732], [-3.106, 0.008, 7.753], [-4.654, -2.68, 9.647], [-1.557, 2.699, 9.65], [-3.106, -0.043, 9.693], [-1.521, 4.481, 10.273], [-0.032, 1.79, 10.275], [-3.109, 1.767, 10.783], [-0.762, 0.458, 12.458], [-0.781, 3.146, 12.457], [-3.099, -0.956, 13.138], [-1.552, 1.658, 14.672], [-4.614, 1.658, 14.657], [-3.083, -1.04, 16.199], [-0.752, 2.989, 17.03], [-0.752, 0.297, 17.032], [-3.087, 1.647, 17.836], [-4.601, -1.046, 19.366], [-1.572, 4.334, 19.377], [-3.063, 1.617, 20.972], [-0.68, 0.317, 21.657], [-0.77, 3.005, 21.658]]}, "structure_relaxed_in_r2scan": {"lattice_angstrom": [[0.0, 5.38, 0.0], [-4.659, -2.69, 0.0], [0.025, 0.779, 35.997]], "species": ["Zr", "Zr", "Zr", "N", "N", "N", "Al", "Al", "Al", "N", "N", "N", "Al", "Al", "Al", "N", "N", "N", "Al", "Al", "Al", "N", "N", "N", "Al", "Al", "Al", "N", "N", "N", "Al", "Al", "Al", "N", "N", "N", "Al", "Al", "Al", "N", "N", "N", "Al", "Al", "Al", "N", "N", "N", "Al", "Al", "Al", "N", "N", "N", "Al", "Al", "Zr", "Rh", "Rh", "Zr", "Zr", "Zr", "Zr", "Rh", "Rh", "Zr", "Zr", "Zr", "Zr", "Rh", "Rh"], "cartesian_positions_angstrom": [[-3.098, 3.526, -13.657], [-1.605, 0.864, -12.062], [-4.608, 0.871, -12.061], [-1.488, 2.661, -10.293], [-0.066, 5.352, -10.294], [-3.106, 0.058, -10.288], [-4.619, -0.927, -9.653], [-1.594, 4.452, -9.653], [-3.106, 1.855, -9.675], [-4.648, -0.902, -7.761], [-1.563, 4.477, -7.761], [-3.106, 1.806, -7.774], [-3.106, 0.008, -7.173], [-1.55, 2.686, -7.172], [-0.003, -0.004, -7.172], [-3.106, 0.004, -5.276], [-0.002, -0.001, -5.275], [-1.551, 2.688, -5.275], [0.001, 1.793, -4.678], [-1.554, 4.483, -4.678], [-3.106, 1.794, -4.677], [0.0, 1.793, -2.781], [-1.553, 4.483, -2.781], [-3.106, 1.793, -2.781], [-3.106, 0.0, -2.193], [0.0, 0.0, -2.193], [-1.553, 2.69, -2.193], [-3.106, 0.0, -0.294], [0.0, 0.0, -0.294], [-1.553, 2.69, -0.294], [0.0, 1.793, 0.294], [-1.553, 4.483, 0.294], [-3.106, 1.793, 0.294], [0.0, 1.793, 2.193], [-1.553, 4.483, 2.193], [-3.106, 1.793, 2.193], [-3.106, 0.0, 2.781], [0.0, 0.0, 2.781], [-1.553, 2.69, 2.781], [-3.106, -0.001, 4.673], [-0.001, 0.002, 4.68], [-1.552, 2.692, 4.679], [0.002, 1.797, 5.276], [-1.556, 4.486, 5.276], [-3.106, 1.79, 5.266], [-3.105, 1.784, 7.156], [-4.656, -0.89, 7.177], [-1.556, -0.89, 7.177], [-1.567, 2.688, 7.755], [-4.645, 2.688, 7.753], [-3.106, 0.008, 7.788], [-4.648, -2.682, 9.634], [-1.562, 2.7, 9.638], [-3.106, -0.042, 9.707], [-1.513, 4.482, 10.304], [-0.038, 1.789, 10.302], [-3.106, 1.782, 10.801], [-0.778, 0.475, 12.439], [-0.757, 3.162, 12.451], [-3.094, -0.956, 13.192], [-1.547, 1.664, 14.68], [-4.619, 1.682, 14.674], [-3.081, -1.068, 16.164], [-0.712, 2.958, 17.008], [-0.791, 0.268, 17.027], [-3.079, 1.641, 17.839], [-4.584, -1.089, 19.346], [-1.563, 4.283, 19.35], [-3.077, 1.595, 20.852], [-0.717, 0.267, 21.801], [-0.773, 2.957, 21.803]]}}, {"contact_face": "(101)", "contact_strains_percent": [5.2, -0.5], "area_angstrom2": 58.5, "formula": "Al63N63Rh16Zr29", "electron_barrier_eV": 2.88, "hole_barrier_eV": 2.73, "interface_energy_J_per_m2": 1.47, "rough_electron_barrier_at_the_opposite_face_eV": 1.7, "k_mesh": [6, 4, 1], "largest_force_eV_per_angstrom": 0.052, "relaxation_settled": true, "thickest_mixed_layer_angstrom": 0.0, "contact_atoms": 45, "contact_atoms_over_3.6_angstrom_from_the_semiconductors": 31, "structure_from_the_learned_potential": {"lattice_angstrom": [[0.0, 5.38, 0.0], [-10.871, -2.69, 0.0], [3.086, 1.657, 38.124]], "species": ["Zr", "Rh", "Zr", "Rh", "Zr", "Zr", "Rh", "Rh", "Zr", "Zr", "Zr", "Zr", "Zr", "N", "N", "N", "N", "N", "N", "N", "Al", "Al", "Al", "Al", "Al", "Al", "Al", "N", "N", "N", "N", "N", "N", "N", "Al", "Al", "Al", "Al", "Al", "Al", "Al", "N", "N", "N", "N", "N", "N", "N", "Al", "Al", "Al", "Al", "Al", "Al", "Al", "N", "N", "N", "N", "N", "N", "N", "Al", "Al", "Al", "Al", "Al", "Al", "Al", "N", "N", "N", "N", "N", "N", "N", "Al", "Al", "Al", "Al", "Al", "Al", "Al", "N", "N", "N", "N", "N", "N", "N", "Al", "Al", "Al", "Al", "Al", "Al", "Al", "N", "N", "N", "N", "N", "N", "N", "Al", "Al", "Al", "Al", "Al", "Al", "Al", "N", "N", "N", "N", "N", "N", "N", "Al", "Al", "Al", "Al", "Al", "Al", "Al", "N", "N", "N", "N", "N", "N", "N", "Al", "Al", "Al", "Al", "Al", "Al", "Al", "Rh", "Rh", "Zr", "Rh", "Zr", "Rh", "Zr", "Zr", "Zr", "Zr", "Rh", "Rh", "Zr", "Zr", "Zr", "Zr", "Rh", "Rh", "Zr", "Zr", "Zr", "Zr", "Rh", "Rh", "Zr", "Zr", "Zr", "Zr", "Rh", "Rh", "Zr", "Zr"], "cartesian_positions_angstrom": [[-10.139, -0.013, -15.108], [-4.294, 1.637, -14.578], [-4.829, 4.268, -14.83], [-9.779, 2.658, -14.698], [-7.166, 1.606, -14.289], [-1.629, -0.023, -14.314], [-7.627, -0.975, -13.974], [-1.631, 2.652, -13.915], [-4.573, 0.789, -12.121], [-9.494, -1.844, -12.177], [-10.699, 0.851, -12.098], [-3.117, 3.496, -12.026], [-6.223, 3.632, -11.963], [-4.653, 2.645, -10.352], [-7.747, 2.772, -10.326], [-3.148, -0.042, -10.318], [-6.173, -0.065, -10.32], [-9.395, -0.01, -10.338], [-10.794, 2.676, -10.345], [-1.568, 2.771, -10.333], [-6.25, 1.737, -9.687], [-3.055, 1.749, -9.663], [-1.524, 4.546, -9.673], [-7.811, -0.838, -9.655], [-9.255, 1.791, -9.66], [-0.059, 1.786, -9.661], [-4.648, -0.928, -9.579], [-6.213, 1.783, -7.816], [-3.102, 1.785, -7.802], [-1.545, 4.5, -7.797], [-7.774, -0.88, -7.788], [-9.304, 1.79, -7.792], [-0.015, 1.79, -7.794], [-4.658, -0.915, -7.743], [-7.761, 2.696, -7.17], [-1.556, 2.7, -7.169], [-4.661, 2.668, -7.156], [-9.33, 0.002, -7.161], [-10.862, 2.691, -7.163], [-6.22, -0.002, -7.153], [-3.097, -0.003, -7.149], [-9.322, -0.0, -5.286], [-6.214, 0.0, -5.282], [-7.762, 2.691, -5.292], [-3.104, -0.0, -5.28], [-4.66, 2.68, -5.284], [0.003, -0.0, -5.286], [-1.556, 2.692, -5.291], [-0.003, 1.793, -4.667], [-7.768, -0.897, -4.666], [-9.316, 1.793, -4.668], [-4.659, -0.9, -4.668], [-6.214, 1.792, -4.662], [-1.55, 4.483, -4.665], [-3.104, 1.792, -4.663], [0.0, 1.793, -2.781], [-7.765, -0.897, -2.781], [-9.318, 1.793, -2.781], [-4.659, -0.897, -2.781], [-6.212, 1.793, -2.781], [-1.553, 4.483, -2.781], [-3.106, 1.793, -2.781], [-9.318, 0.0, -2.193], [-6.212, 0.0, -2.193], [-7.765, 2.69, -2.193], [-3.106, 0.0, -2.193], [-4.659, 2.69, -2.193], [0.0, 0.0, -2.193], [-1.553, 2.69, -2.193], [-9.318, 0.0, -0.294], [-6.212, 0.0, -0.294], [-7.765, 2.69, -0.294], [-3.106, 0.0, -0.294], [-4.659, 2.69, -0.294], [0.0, 0.0, -0.294], [-1.553, 2.69, -0.294], [0.0, 1.793, 0.294], [-7.765, -0.897, 0.294], [-9.318, 1.793, 0.294], [-4.659, -0.897, 0.294], [-6.212, 1.793, 0.294], [-1.553, 4.483, 0.294], [-3.106, 1.793, 0.294], [0.0, 1.793, 2.193], [-7.765, -0.897, 2.193], [-9.318, 1.793, 2.193], [-4.659, -0.897, 2.193], [-6.212, 1.793, 2.193], [-1.553, 4.483, 2.193], [-3.106, 1.793, 2.193], [-9.318, 0.0, 2.781], [-6.212, 0.0, 2.781], [-7.765, 2.69, 2.781], [-3.106, 0.0, 2.781], [-4.659, 2.69, 2.781], [0.0, 0.0, 2.781], [-1.553, 2.69, 2.781], [-9.323, 0.001, 4.69], [-6.214, -0.002, 4.682], [-7.772, 2.691, 4.701], [-3.102, 0.0, 4.691], [-4.654, 2.687, 4.678], [0.0, 0.004, 4.69], [-1.547, 2.689, 4.696], [0.004, 1.792, 5.281], [-7.771, -0.887, 5.263], [-9.332, 1.789, 5.272], [-4.66, -0.9, 5.248], [-6.206, 1.793, 5.245], [-1.545, 4.484, 5.268], [-3.103, 1.796, 5.264], [-6.199, 1.794, 7.146], [-4.664, -0.904, 7.149], [-3.102, 1.794, 7.18], [-1.538, 4.487, 7.184], [-7.772, -0.879, 7.184], [-9.342, 1.786, 7.196], [-10.861, -0.898, 7.211], [-7.764, 2.683, 7.667], [-3.112, -0.015, 7.703], [-6.198, 0.01, 7.716], [-4.659, 2.695, 7.738], [-1.549, 2.695, 7.753], [-9.321, 0.003, 7.794], [-0.006, 0.011, 7.799], [-7.761, 2.669, 9.543], [-3.133, -0.047, 9.601], [-1.565, 2.694, 9.663], [-6.193, 0.021, 9.639], [-4.665, 2.688, 9.671], [-9.294, -0.002, 9.778], [-0.014, 0.025, 9.774], [-3.112, 1.73, 10.174], [-7.695, -0.964, 10.161], [-6.245, 1.813, 10.245], [-1.589, 4.486, 10.281], [-9.289, 1.837, 10.283], [-4.68, -0.886, 10.304], [-0.038, 1.845, 10.428], [-7.888, 2.649, 12.252], [-2.98, 0.623, 12.509], [-8.713, 0.017, 12.736], [-5.689, -1.172, 12.769], [-3.083, 3.368, 12.774], [-0.531, 2.519, 12.902], [-0.119, 5.253, 13.074], [-5.555, 1.375, 13.424], [-8.112, 2.728, 14.771], [-2.587, 1.311, 14.96], [-1.851, 4.08, 15.012], [-7.413, -0.002, 15.052], [-10.324, 0.015, 15.436], [-4.812, 4.068, 15.345], [-0.12, 5.434, 16.874], [-5.554, 1.441, 16.816], [-3.026, 0.041, 17.217], [-8.519, 1.431, 17.17], [-2.251, 2.836, 17.633], [-7.724, -1.212, 17.554], [-10.333, 0.15, 18.886], [-4.969, 4.154, 18.802], [-4.107, 1.539, 19.256], [-9.616, 2.901, 19.302], [-1.622, 0.215, 19.643], [-7.076, 1.553, 19.538], [-2.379, 2.954, 21.047], [-7.792, -1.075, 20.936], [-5.173, 2.923, 21.408], [-10.729, -0.998, 21.458], [-4.592, 0.209, 21.517], [-10.091, 1.676, 21.661]]}, "structure_relaxed_in_r2scan": {"lattice_angstrom": [[0.0, 5.38, 0.0], [-10.871, -2.69, 0.0], [3.119, 1.857, 38.08]], "species": ["Zr", "Rh", "Zr", "Rh", "Zr", "Zr", "Rh", "Rh", "Zr", "Zr", "Zr", "Zr", "Zr", "N", "N", "N", "N", "N", "N", "N", "Al", "Al", "Al", "Al", "Al", "Al", "Al", "N", "N", "N", "N", "N", "N", "N", "Al", "Al", "Al", "Al", "Al", "Al", "Al", "N", "N", "N", "N", "N", "N", "N", "Al", "Al", "Al", "Al", "Al", "Al", "Al", "N", "N", "N", "N", "N", "N", "N", "Al", "Al", "Al", "Al", "Al", "Al", "Al", "N", "N", "N", "N", "N", "N", "N", "Al", "Al", "Al", "Al", "Al", "Al", "Al", "N", "N", "N", "N", "N", "N", "N", "Al", "Al", "Al", "Al", "Al", "Al", "Al", "N", "N", "N", "N", "N", "N", "N", "Al", "Al", "Al", "Al", "Al", "Al", "Al", "N", "N", "N", "N", "N", "N", "N", "Al", "Al", "Al", "Al", "Al", "Al", "Al", "N", "N", "N", "N", "N", "N", "N", "Al", "Al", "Al", "Al", "Al", "Al", "Al", "Rh", "Rh", "Zr", "Rh", "Zr", "Rh", "Zr", "Zr", "Zr", "Zr", "Rh", "Rh", "Zr", "Zr", "Zr", "Zr", "Rh", "Rh", "Zr", "Zr", "Zr", "Zr", "Rh", "Rh", "Zr", "Zr", "Zr", "Zr", "Rh", "Rh", "Zr", "Zr"], "cartesian_positions_angstrom": [[-10.138, -0.06, -15.108], [-4.297, 1.534, -14.59], [-4.852, 4.173, -14.809], [-9.782, 2.6, -14.713], [-7.154, 1.531, -14.233], [-1.638, -0.183, -14.281], [-7.639, -1.089, -13.924], [-1.579, 2.484, -13.819], [-4.583, 0.783, -12.103], [-9.679, -1.821, -12.201], [-10.642, 0.872, -12.11], [-3.102, 3.492, -12.04], [-6.272, 3.587, -11.936], [-4.649, 2.637, -10.332], [-7.736, 2.762, -10.264], [-3.159, -0.046, -10.276], [-6.172, -0.084, -10.267], [-9.39, 0.005, -10.294], [-10.803, 2.7, -10.298], [-1.572, 2.778, -10.268], [-6.242, 1.724, -9.693], [-3.061, 1.751, -9.673], [-1.529, 4.55, -9.674], [-7.818, -0.844, -9.651], [-9.255, 1.806, -9.665], [-0.061, 1.806, -9.655], [-4.65, -0.949, -9.582], [-6.208, 1.778, -7.788], [-3.105, 1.785, -7.778], [-1.544, 4.507, -7.768], [-7.778, -0.878, -7.758], [-9.306, 1.797, -7.767], [-0.014, 1.798, -7.762], [-4.656, -0.924, -7.718], [-7.757, 2.696, -7.186], [-1.559, 2.705, -7.183], [-4.66, 2.662, -7.161], [-9.33, 0.009, -7.168], [-10.861, 2.697, -7.172], [-6.218, -0.006, -7.164], [-3.098, -0.003, -7.161], [-9.322, 0.002, -5.272], [-6.214, -0.0, -5.271], [-7.76, 2.69, -5.283], [-3.103, -0.001, -5.269], [-4.659, 2.68, -5.27], [0.004, 0.004, -5.274], [-1.558, 2.693, -5.281], [-0.004, 1.797, -4.679], [-7.768, -0.898, -4.679], [-9.316, 1.795, -4.679], [-4.659, -0.9, -4.68], [-6.214, 1.791, -4.674], [-1.549, 4.484, -4.677], [-3.104, 1.791, -4.674], [0.0, 1.793, -2.781], [-7.765, -0.897, -2.781], [-9.318, 1.793, -2.781], [-4.659, -0.897, -2.781], [-6.212, 1.793, -2.781], [-1.553, 4.483, -2.781], [-3.106, 1.793, -2.781], [-9.318, 0.0, -2.193], [-6.212, 0.0, -2.193], [-7.765, 2.69, -2.193], [-3.106, 0.0, -2.193], [-4.659, 2.69, -2.193], [0.0, 0.0, -2.193], [-1.553, 2.69, -2.193], [-9.318, 0.0, -0.294], [-6.212, 0.0, -0.294], [-7.765, 2.69, -0.294], [-3.106, 0.0, -0.294], [-4.659, 2.69, -0.294], [0.0, 0.0, -0.294], [-1.553, 2.69, -0.294], [0.0, 1.793, 0.294], [-7.765, -0.897, 0.294], [-9.318, 1.793, 0.294], [-4.659, -0.897, 0.294], [-6.212, 1.793, 0.294], [-1.553, 4.483, 0.294], [-3.106, 1.793, 0.294], [0.0, 1.793, 2.193], [-7.765, -0.897, 2.193], [-9.318, 1.793, 2.193], [-4.659, -0.897, 2.193], [-6.212, 1.793, 2.193], [-1.553, 4.483, 2.193], [-3.106, 1.793, 2.193], [-9.318, 0.0, 2.781], [-6.212, 0.0, 2.781], [-7.765, 2.69, 2.781], [-3.106, 0.0, 2.781], [-4.659, 2.69, 2.781], [0.0, 0.0, 2.781], [-1.553, 2.69, 2.781], [-9.324, 0.0, 4.677], [-6.215, -0.004, 4.669], [-7.773, 2.689, 4.684], [-3.102, -0.003, 4.678], [-4.655, 2.685, 4.667], [0.001, 0.005, 4.679], [-1.548, 2.689, 4.682], [0.002, 1.792, 5.294], [-7.773, -0.89, 5.272], [-9.33, 1.787, 5.285], [-4.661, -0.902, 5.258], [-6.209, 1.79, 5.254], [-1.544, 4.482, 5.279], [-3.102, 1.793, 5.272], [-6.205, 1.788, 7.137], [-4.666, -0.909, 7.144], [-3.103, 1.79, 7.168], [-1.54, 4.484, 7.176], [-7.774, -0.884, 7.17], [-9.338, 1.784, 7.188], [-10.864, -0.898, 7.203], [-7.763, 2.682, 7.704], [-3.113, -0.019, 7.731], [-6.203, 0.003, 7.747], [-4.664, 2.685, 7.759], [-1.552, 2.692, 7.783], [-9.32, -0.002, 7.823], [-0.004, 0.008, 7.823], [-7.755, 2.673, 9.56], [-3.132, -0.051, 9.607], [-1.573, 2.693, 9.679], [-6.2, 0.008, 9.641], [-4.674, 2.67, 9.661], [-9.303, -0.004, 9.767], [-0.006, 0.021, 9.755], [-3.123, 1.724, 10.207], [-7.702, -0.961, 10.219], [-6.247, 1.795, 10.294], [-1.576, 4.495, 10.31], [-9.286, 1.831, 10.305], [-4.687, -0.906, 10.314], [-0.038, 1.835, 10.454], [-7.892, 2.623, 12.3], [-2.964, 0.685, 12.554], [-8.737, -0.015, 12.794], [-5.658, -1.203, 12.791], [-3.069, 3.4, 12.771], [-0.54, 2.5, 12.958], [-0.126, 5.191, 13.164], [-5.526, 1.363, 13.437], [-8.093, 2.755, 14.78], [-2.542, 1.335, 15.005], [-1.879, 4.082, 15.022], [-7.376, 0.029, 15.048], [-10.313, 0.059, 15.531], [-4.796, 4.108, 15.402], [-0.093, 5.475, 16.94], [-5.541, 1.482, 16.799], [-3.039, 0.097, 17.234], [-8.499, 1.476, 17.182], [-2.186, 2.91, 17.662], [-7.691, -1.158, 17.528], [-10.325, 0.245, 18.939], [-4.976, 4.24, 18.808], [-4.087, 1.629, 19.231], [-9.55, 3.01, 19.298], [-1.592, 0.309, 19.696], [-7.056, 1.675, 19.532], [-2.35, 3.063, 21.017], [-7.778, -0.94, 20.882], [-5.112, 3.091, 21.384], [-10.691, -0.93, 21.477], [-4.594, 0.38, 21.487], [-10.077, 1.785, 21.684]]}}, {"contact_face": "(100)", "contact_strains_percent": [-4.3, -4.9], "area_angstrom2": 33.4, "formula": "Al36N36Rh9Zr17", "electron_barrier_eV": 2.95, "hole_barrier_eV": 2.66, "interface_energy_J_per_m2": 1.29, "rough_electron_barrier_at_the_opposite_face_eV": 0.79, "k_mesh": [6, 4, 1], "largest_force_eV_per_angstrom": 0.101, "relaxation_settled": true, "thickest_mixed_layer_angstrom": 2.1, "contact_atoms": 26, "contact_atoms_over_3.6_angstrom_from_the_semiconductors": 15, "structure_from_the_learned_potential": {"lattice_angstrom": [[0.0, 5.38, 0.0], [-6.212, 0.0, 0.0], [1.484, -0.935, 37.342]], "species": ["Rh", "Rh", "Zr", "Zr", "Zr", "Zr", "N", "N", "N", "N", "Al", "Al", "Al", "Al", "N", "N", "N", "N", "Al", "Al", "Al", "Al", "N", "N", "N", "N", "Al", "Al", "Al", "Al", "N", "N", "N", "N", "Al", "Al", "Al", "Al", "N", "N", "N", "N", "Al", "Al", "Al", "Al", "N", "N", "N", "N", "Al", "Al", "Al", "Al", "N", "N", "N", "N", "Al", "Al", "Al", "Al", "N", "N", "N", "N", "Al", "Al", "Al", "Al", "N", "N", "N", "N", "Al", "Al", "Al", "Zr", "Rh", "Al", "Rh", "Rh", "Zr", "Zr", "Zr", "Zr", "Rh", "Rh", "Zr", "Zr", "Zr", "Zr", "Rh", "Rh", "Zr", "Zr", "Zr", "Zr"], "cartesian_positions_angstrom": [[-5.735, 5.036, -14.146], [-5.135, 2.344, -14.143], [-1.49, 0.91, -12.286], [-3.16, 3.6, -12.286], [-0.033, 3.573, -12.004], [-4.618, 0.883, -12.004], [-1.553, 2.703, -10.357], [-3.106, 0.013, -10.359], [-4.663, 2.673, -10.336], [-6.206, 5.362, -10.336], [-1.574, 4.497, -9.667], [-3.083, 1.807, -9.667], [-0.02, 1.775, -9.647], [-4.637, 4.465, -9.647], [-1.556, 4.484, -7.808], [-3.103, 1.793, -7.807], [-0.003, 1.791, -7.798], [-4.656, 4.48, -7.798], [-0.002, 5.376, -7.159], [-4.658, 2.686, -7.159], [-1.555, 2.692, -7.158], [-3.105, 0.002, -7.158], [-3.106, 5.38, -5.291], [-4.659, 2.688, -5.292], [-0.0, -0.002, -5.292], [-1.554, 2.69, -5.292], [-4.659, 4.482, -4.662], [-0.001, 1.792, -4.662], [-1.554, 4.483, -4.661], [-3.106, 1.793, -4.661], [-4.659, 4.483, -2.781], [0.0, 1.793, -2.781], [-1.553, 4.483, -2.781], [-3.106, 1.793, -2.781], [-3.106, 5.38, -2.193], [-4.659, 2.69, -2.193], [0.0, 0.0, -2.193], [-1.553, 2.69, -2.193], [-3.106, 5.38, -0.294], [-4.659, 2.69, -0.294], [0.0, 0.0, -0.294], [-1.553, 2.69, -0.294], [-4.659, 4.483, 0.294], [0.0, 1.793, 0.294], [-1.553, 4.483, 0.294], [-3.106, 1.793, 0.294], [-4.659, 4.483, 2.193], [0.0, 1.793, 2.193], [-1.553, 4.483, 2.193], [-3.106, 1.793, 2.193], [-3.106, 5.38, 2.781], [-4.659, 2.69, 2.781], [0.0, 0.0, 2.781], [-1.553, 2.69, 2.781], [-3.109, 5.381, 4.686], [-4.66, 2.691, 4.689], [0.004, 0.0, 4.687], [-1.554, 2.689, 4.687], [-4.658, 4.482, 5.268], [-0.001, 1.793, 5.264], [-1.553, 4.486, 5.256], [-3.108, 1.794, 5.264], [-1.552, 4.494, 7.163], [-3.108, 1.796, 7.182], [-0.006, 1.791, 7.178], [-4.654, 4.478, 7.187], [-1.558, 2.709, 7.732], [-4.663, 2.679, 7.749], [-3.099, 0.005, 7.744], [0.001, 5.374, 7.737], [-1.507, 2.772, 9.645], [-4.719, 2.679, 9.67], [-3.09, 5.343, 9.67], [0.027, 5.376, 9.659], [-0.045, 1.765, 10.257], [-4.671, 4.46, 10.262], [-1.496, 4.541, 10.379], [-3.025, 1.819, 10.682], [-3.35, 4.545, 12.401], [-5.203, 2.477, 12.642], [-0.95, 3.761, 13.034], [-1.104, 6.346, 12.643], [-5.078, 5.147, 14.005], [-2.868, 2.322, 14.069], [-1.842, 5.032, 15.347], [-6.077, 2.381, 15.425], [-3.93, 6.416, 16.351], [-3.971, 3.738, 16.324], [-6.019, 5.074, 17.581], [-1.889, 2.389, 17.598], [-5.029, 2.385, 18.72], [-2.871, 5.074, 18.71], [-0.834, 3.705, 20.101], [-0.857, 6.393, 20.094], [-2.977, 2.434, 20.898], [-4.925, 5.124, 20.894], [-1.766, 5.005, 22.416], [-6.137, 2.32, 22.412]]}, "structure_relaxed_in_r2scan": {"lattice_angstrom": [[0.0, 5.38, 0.0], [-6.212, 0.0, 0.0], [1.525, -0.961, 37.404]], "species": ["Rh", "Rh", "Zr", "Zr", "Zr", "Zr", "N", "N", "N", "N", "Al", "Al", "Al", "Al", "N", "N", "N", "N", "Al", "Al", "Al", "Al", "N", "N", "N", "N", "Al", "Al", "Al", "Al", "N", "N", "N", "N", "Al", "Al", "Al", "Al", "N", "N", "N", "N", "Al", "Al", "Al", "Al", "N", "N", "N", "N", "Al", "Al", "Al", "Al", "N", "N", "N", "N", "Al", "Al", "Al", "Al", "N", "N", "N", "N", "Al", "Al", "Al", "Al", "N", "N", "N", "N", "Al", "Al", "Al", "Zr", "Rh", "Al", "Rh", "Rh", "Zr", "Zr", "Zr", "Zr", "Rh", "Rh", "Zr", "Zr", "Zr", "Zr", "Rh", "Rh", "Zr", "Zr", "Zr", "Zr"], "cartesian_positions_angstrom": [[-5.762, 5.023, -14.148], [-5.104, 2.331, -14.157], [-1.503, 0.903, -12.176], [-3.16, 3.59, -12.174], [-0.04, 3.618, -12.002], [-4.619, 0.928, -12.001], [-1.551, 2.699, -10.299], [-3.108, 0.009, -10.3], [-4.654, 2.683, -10.27], [-6.217, 5.373, -10.27], [-1.575, 4.494, -9.661], [-3.085, 1.804, -9.661], [-0.012, 1.787, -9.65], [-4.648, 4.477, -9.65], [-1.558, 4.484, -7.769], [-3.1, 1.794, -7.769], [-0.003, 1.792, -7.764], [-4.655, 4.482, -7.764], [-0.001, 5.377, -7.173], [-4.657, 2.687, -7.173], [-1.552, 2.694, -7.167], [-3.106, 0.004, -7.166], [-3.107, 5.382, -5.274], [-4.659, 2.689, -5.278], [0.0, -0.0, -5.278], [-1.552, 2.692, -5.274], [-4.659, 4.482, -4.676], [0.0, 1.792, -4.676], [-1.553, 4.485, -4.674], [-3.106, 1.795, -4.674], [-4.659, 4.483, -2.781], [0.0, 1.793, -2.781], [-1.553, 4.483, -2.781], [-3.106, 1.793, -2.781], [-3.106, 5.38, -2.193], [-4.659, 2.69, -2.193], [0.0, 0.0, -2.193], [-1.553, 2.69, -2.193], [-3.106, 5.38, -0.294], [-4.659, 2.69, -0.294], [0.0, 0.0, -0.294], [-1.553, 2.69, -0.294], [-4.659, 4.483, 0.294], [0.0, 1.793, 0.294], [-1.553, 4.483, 0.294], [-3.106, 1.793, 0.294], [-4.659, 4.483, 2.193], [0.0, 1.793, 2.193], [-1.553, 4.483, 2.193], [-3.106, 1.793, 2.193], [-3.106, 5.38, 2.781], [-4.659, 2.69, 2.781], [0.0, 0.0, 2.781], [-1.553, 2.69, 2.781], [-3.107, 5.384, 4.672], [-4.661, 2.691, 4.673], [0.003, 0.001, 4.672], [-1.554, 2.69, 4.672], [-4.656, 4.481, 5.28], [-0.001, 1.793, 5.279], [-1.553, 4.486, 5.269], [-3.108, 1.797, 5.28], [-1.55, 4.491, 7.152], [-3.109, 1.799, 7.175], [-0.005, 1.794, 7.172], [-4.654, 4.476, 7.173], [-1.556, 2.71, 7.765], [-4.666, 2.683, 7.791], [-3.098, 0.003, 7.764], [0.002, 5.375, 7.767], [-1.506, 2.773, 9.647], [-4.723, 2.69, 9.694], [-3.084, 5.356, 9.649], [0.028, 5.374, 9.648], [-0.058, 1.753, 10.318], [-4.666, 4.482, 10.313], [-1.502, 4.551, 10.413], [-3.03, 1.82, 10.674], [-3.384, 4.59, 12.435], [-5.229, 2.409, 12.741], [-1.006, 3.74, 13.059], [-1.08, 6.305, 12.655], [-5.053, 5.068, 14.101], [-2.864, 2.229, 14.094], [-1.821, 4.926, 15.367], [-6.045, 2.288, 15.475], [-3.875, 6.337, 16.468], [-3.922, 3.648, 16.426], [-6.048, 5.0, 17.645], [-1.806, 2.31, 17.652], [-4.935, 2.293, 18.758], [-2.925, 4.98, 18.727], [-0.773, 3.612, 20.09], [-0.844, 6.298, 20.083], [-2.913, 2.348, 20.93], [-4.92, 5.039, 20.961], [-1.736, 4.955, 22.46], [-6.085, 2.27, 22.465]]}}, {"contact_face": "(112)", "contact_strains_percent": [1.5, -0.2], "area_angstrom2": 50.1, "formula": "Al54N54Rh10Zr19", "electron_barrier_eV": 2.9, "hole_barrier_eV": 2.71, "interface_energy_J_per_m2": 1.64, "rough_electron_barrier_at_the_opposite_face_eV": 1.61, "k_mesh": [6, 4, 1], "largest_force_eV_per_angstrom": 0.098, "relaxation_settled": true, "thickest_mixed_layer_angstrom": 0.0, "contact_atoms": 29, "contact_atoms_over_3.6_angstrom_from_the_semiconductors": 18, "structure_from_the_learned_potential": {"lattice_angstrom": [[0.0, 5.38, 0.0], [-9.318, 0.0, 0.0], [-1.735, -1.136, 34.008]], "species": ["Zr", "Zr", "Rh", "Rh", "Zr", "Zr", "Rh", "Zr", "Zr", "Zr", "N", "N", "N", "N", "N", "N", "Al", "Al", "Al", "Al", "Al", "Al", "N", "N", "N", "N", "N", "N", "Al", "Al", "Al", "Al", "Al", "Al", "N", "N", "N", "N", "N", "N", "Al", "Al", "Al", "Al", "Al", "Al", "N", "N", "N", "N", "N", "N", "Al", "Al", "Al", "Al", "Al", "Al", "N", "N", "N", "N", "N", "N", "Al", "Al", "Al", "Al", "Al", "Al", "N", "N", "N", "N", "N", "N", "Al", "Al", "Al", "Al", "Al", "Al", "N", "N", "N", "N", "N", "N", "Al", "Al", "Al", "Al", "Al", "Al", "N", "N", "N", "N", "N", "N", "Al", "Al", "Al", "Al", "Al", "Al", "N", "N", "N", "N", "N", "N", "Al", "Al", "Al", "Al", "Al", "Al", "Rh", "Rh", "Rh", "Zr", "Zr", "Zr", "Zr", "Rh", "Rh", "Zr", "Zr", "Zr", "Zr", "Rh", "Zr", "Zr", "Rh", "Zr", "Zr"], "cartesian_positions_angstrom": [[-2.848, 2.214, -14.572], [-6.022, 2.518, -14.351], [-6.692, 5.219, -14.271], [-2.236, 4.891, -14.185], [-9.098, 3.652, -13.549], [-4.683, 0.756, -12.188], [-6.767, 3.6, -12.098], [-1.488, 0.94, -12.084], [-7.765, 0.992, -12.044], [-3.261, 3.501, -12.008], [-3.122, 5.334, -10.374], [-6.207, 0.071, -10.345], [-0.025, 0.081, -10.348], [-1.619, 2.652, -10.353], [-4.591, 2.646, -10.288], [-7.75, 2.643, -10.276], [-7.794, 4.478, -9.731], [-1.519, 4.444, -9.696], [-4.716, 4.456, -9.655], [-0.025, 1.852, -9.64], [-6.172, 1.837, -9.623], [-3.105, 1.735, -9.593], [-7.769, 4.492, -7.836], [-1.553, 4.474, -7.822], [-4.664, 4.476, -7.796], [-0.007, 1.811, -7.784], [-6.201, 1.8, -7.765], [-3.1, 1.77, -7.749], [-9.317, 0.004, -7.184], [-7.763, 2.705, -7.17], [-6.222, 0.001, -7.169], [-3.104, 5.358, -7.152], [-1.552, 2.691, -7.147], [-4.655, 2.685, -7.141], [-6.214, 5.376, -5.29], [-7.766, 2.694, -5.291], [-3.105, 5.371, -5.282], [-4.657, 2.69, -5.274], [-0.002, -0.001, -5.301], [-1.553, 2.692, -5.278], [-7.768, 4.484, -4.668], [0.002, 1.793, -4.671], [-4.662, 4.482, -4.663], [-6.215, 1.792, -4.67], [-1.55, 4.483, -4.663], [-3.105, 1.79, -4.665], [-7.765, 4.483, -2.781], [0.0, 1.793, -2.781], [-4.659, 4.483, -2.781], [-6.212, 1.793, -2.781], [-1.553, 4.483, -2.781], [-3.106, 1.793, -2.781], [-6.212, 5.38, -2.193], [-7.765, 2.69, -2.193], [-3.106, 5.38, -2.193], [-4.659, 2.69, -2.193], [0.0, 0.0, -2.193], [-1.553, 2.69, -2.193], [-6.212, 5.38, -0.294], [-7.765, 2.69, -0.294], [-3.106, 5.38, -0.294], [-4.659, 2.69, -0.294], [0.0, 0.0, -0.294], [-1.553, 2.69, -0.294], [-7.765, 4.483, 0.294], [0.0, 1.793, 0.294], [-4.659, 4.483, 0.294], [-6.212, 1.793, 0.294], [-1.553, 4.483, 0.294], [-3.106, 1.793, 0.294], [-7.765, 4.483, 2.193], [0.0, 1.793, 2.193], [-4.659, 4.483, 2.193], [-6.212, 1.793, 2.193], [-1.553, 4.483, 2.193], [-3.106, 1.793, 2.193], [-6.212, 5.38, 2.781], [-7.765, 2.69, 2.781], [-3.106, 5.38, 2.781], [-4.659, 2.69, 2.781], [0.0, 0.0, 2.781], [-1.553, 2.69, 2.781], [-6.211, 5.372, 4.684], [-7.771, 2.691, 4.691], [-3.101, 5.38, 4.686], [-4.653, 2.69, 4.691], [-0.005, -0.0, 4.686], [-1.552, 2.697, 4.702], [-7.773, 4.489, 5.26], [-0.004, 1.786, 5.266], [-4.65, 4.488, 5.26], [-6.212, 1.789, 5.238], [-1.553, 4.493, 5.283], [-3.101, 1.787, 5.266], [-6.211, 1.784, 7.136], [-7.779, 4.493, 7.178], [-3.099, 1.779, 7.183], [-4.644, 4.492, 7.177], [-0.006, 1.78, 7.183], [-1.552, 4.505, 7.221], [-7.759, 2.685, 7.682], [-4.663, 2.685, 7.682], [-6.211, 5.377, 7.714], [-1.553, 2.697, 7.728], [-3.11, 0.005, 7.804], [-9.313, 0.006, 7.804], [-7.737, 2.67, 9.57], [-4.687, 2.669, 9.57], [-1.554, 2.71, 9.619], [-6.211, 5.362, 9.637], [-3.133, 0.015, 9.815], [-9.291, 0.017, 9.816], [-6.213, 1.774, 10.198], [-3.111, 1.884, 10.243], [-9.313, 1.887, 10.242], [-4.715, 4.404, 10.281], [-7.707, 4.406, 10.28], [-1.554, 4.436, 10.364], [-4.012, 2.834, 12.47], [-8.399, 2.844, 12.464], [-6.205, 4.453, 12.582], [-9.263, 0.109, 12.591], [-3.162, 0.106, 12.601], [-6.217, 1.487, 13.398], [-1.554, 2.804, 13.616], [-8.63, 1.414, 14.9], [-3.817, 1.356, 14.922], [-7.765, 4.085, 14.95], [-4.655, 4.043, 14.949], [-1.526, 5.412, 15.598], [-6.238, 1.386, 16.546], [-8.539, 5.348, 17.265], [-2.991, 2.617, 17.28], [0.004, 2.663, 17.317], [-3.864, 5.2, 17.251], [-6.245, 3.989, 18.265], [-1.524, 5.253, 18.899]]}, "structure_relaxed_in_r2scan": {"lattice_angstrom": [[0.0, 5.38, 0.0], [-9.318, 0.0, 0.0], [-1.746, -1.359, 34.032]], "species": ["Zr", "Zr", "Rh", "Rh", "Zr", "Zr", "Rh", "Zr", "Zr", "Zr", "N", "N", "N", "N", "N", "N", "Al", "Al", "Al", "Al", "Al", "Al", "N", "N", "N", "N", "N", "N", "Al", "Al", "Al", "Al", "Al", "Al", "N", "N", "N", "N", "N", "N", "Al", "Al", "Al", "Al", "Al", "Al", "N", "N", "N", "N", "N", "N", "Al", "Al", "Al", "Al", "Al", "Al", "N", "N", "N", "N", "N", "N", "Al", "Al", "Al", "Al", "Al", "Al", "N", "N", "N", "N", "N", "N", "Al", "Al", "Al", "Al", "Al", "Al", "N", "N", "N", "N", "N", "N", "Al", "Al", "Al", "Al", "Al", "Al", "N", "N", "N", "N", "N", "N", "Al", "Al", "Al", "Al", "Al", "Al", "N", "N", "N", "N", "N", "N", "Al", "Al", "Al", "Al", "Al", "Al", "Rh", "Rh", "Rh", "Zr", "Zr", "Zr", "Zr", "Rh", "Rh", "Zr", "Zr", "Zr", "Zr", "Rh", "Zr", "Zr", "Rh", "Zr", "Zr"], "cartesian_positions_angstrom": [[-2.805, 2.206, -14.535], [-5.979, 2.567, -14.31], [-6.722, 5.242, -14.287], [-2.364, 4.948, -14.222], [-9.142, 3.707, -13.63], [-4.737, 0.705, -12.17], [-6.879, 3.646, -12.111], [-1.475, 0.928, -12.088], [-7.81, 1.089, -12.053], [-3.259, 3.474, -12.004], [-3.119, 5.333, -10.341], [-6.197, 0.063, -10.298], [-0.028, 0.09, -10.292], [-1.623, 2.654, -10.291], [-4.59, 2.642, -10.231], [-7.748, 2.663, -10.213], [-7.796, 4.498, -9.73], [-1.524, 4.452, -9.694], [-4.704, 4.451, -9.653], [-0.029, 1.861, -9.63], [-6.177, 1.834, -9.624], [-3.105, 1.727, -9.595], [-7.769, 4.5, -7.804], [-1.559, 4.475, -7.79], [-4.658, 4.476, -7.767], [-0.007, 1.811, -7.748], [-6.202, 1.799, -7.738], [-3.098, 1.769, -7.724], [-9.32, 0.005, -7.192], [-7.763, 2.708, -7.184], [-6.219, 0.001, -7.178], [-3.103, 5.361, -7.154], [-1.553, 2.692, -7.154], [-4.653, 2.683, -7.154], [-6.214, 5.379, -5.28], [-7.766, 2.696, -5.282], [-3.107, 5.371, -5.265], [-4.656, 2.689, -5.265], [0.0, -0.001, -5.288], [-1.552, 2.695, -5.265], [-7.766, 4.484, -4.678], [0.003, 1.793, -4.682], [-4.664, 4.481, -4.672], [-6.215, 1.794, -4.681], [-1.549, 4.485, -4.672], [-3.104, 1.792, -4.675], [-7.765, 4.483, -2.781], [0.0, 1.793, -2.781], [-4.659, 4.483, -2.781], [-6.212, 1.793, -2.781], [-1.553, 4.483, -2.781], [-3.106, 1.793, -2.781], [-6.212, 5.38, -2.193], [-7.765, 2.69, -2.193], [-3.106, 5.38, -2.193], [-4.659, 2.69, -2.193], [0.0, 0.0, -2.193], [-1.553, 2.69, -2.193], [-6.212, 5.38, -0.294], [-7.765, 2.69, -0.294], [-3.106, 5.38, -0.294], [-4.659, 2.69, -0.294], [0.0, 0.0, -0.294], [-1.553, 2.69, -0.294], [-7.765, 4.483, 0.294], [0.0, 1.793, 0.294], [-4.659, 4.483, 0.294], [-6.212, 1.793, 0.294], [-1.553, 4.483, 0.294], [-3.106, 1.793, 0.294], [-7.765, 4.483, 2.193], [0.0, 1.793, 2.193], [-4.659, 4.483, 2.193], [-6.212, 1.793, 2.193], [-1.553, 4.483, 2.193], [-3.106, 1.793, 2.193], [-6.212, 5.38, 2.781], [-7.765, 2.69, 2.781], [-3.106, 5.38, 2.781], [-4.659, 2.69, 2.781], [0.0, 0.0, 2.781], [-1.553, 2.69, 2.781], [-6.212, 5.37, 4.668], [-7.769, 2.69, 4.675], [-3.101, 5.378, 4.672], [-4.654, 2.69, 4.675], [-0.005, -0.0, 4.671], [-1.555, 2.695, 4.689], [-7.774, 4.488, 5.271], [-0.004, 1.784, 5.275], [-4.651, 4.487, 5.271], [-6.211, 1.785, 5.25], [-1.553, 4.493, 5.295], [-3.104, 1.783, 5.276], [-6.21, 1.78, 7.125], [-7.778, 4.489, 7.165], [-3.102, 1.773, 7.17], [-4.648, 4.49, 7.166], [-0.008, 1.775, 7.168], [-1.552, 4.504, 7.208], [-7.759, 2.68, 7.705], [-4.665, 2.682, 7.714], [-6.212, 5.374, 7.754], [-1.555, 2.693, 7.747], [-3.115, -0.001, 7.838], [-9.309, 0.002, 7.838], [-7.732, 2.672, 9.56], [-4.696, 2.669, 9.572], [-1.552, 2.702, 9.611], [-6.21, 5.356, 9.644], [-3.133, 0.015, 9.808], [-9.293, 0.012, 9.812], [-6.218, 1.772, 10.236], [-3.114, 1.892, 10.27], [-9.307, 1.894, 10.267], [-4.716, 4.397, 10.326], [-7.701, 4.397, 10.315], [-1.558, 4.425, 10.374], [-3.966, 2.742, 12.514], [-8.407, 2.757, 12.489], [-6.186, 4.206, 12.694], [-9.283, 0.062, 12.588], [-3.13, 0.068, 12.612], [-6.208, 1.277, 13.347], [-1.534, 2.733, 13.687], [-8.426, 1.241, 14.905], [-4.016, 1.195, 14.965], [-7.873, 3.918, 14.954], [-4.594, 3.877, 14.955], [-1.551, 5.344, 15.621], [-6.257, 1.158, 16.616], [-8.523, 5.23, 17.306], [-2.974, 2.462, 17.331], [-0.041, 2.489, 17.318], [-3.968, 5.028, 17.285], [-6.326, 3.803, 18.296], [-1.523, 5.078, 18.868]]}}], "notes_on_the_results": {"notes": ["in 1 of its 4 cells the two crystals have mixed, so the interface isn't abrupt: the barrier there is that of the mixed layer found, and not of the contact's own crystal and face, and the interface energy includes the heat of that reaction, as far as this thin cell and short search let it go", "the search could add or remove atoms at the chemical potentials given, as if from a reservoir, and the interface energy includes what that gained; had the two crystals been their only source, with pure elements left over, the same cells would give 1.53 J/m², or less if those elements reacted in turn"]}, "run_times": ["structure search with the learned potential PET-MAD, 4 runs (71 to 171 atoms): 462 to 1,191 s each on 16 vCPUs (AMD EPYC).", "r²SCAN relaxation in our DFT code, 4 runs (71 to 171 atoms): 82 to 471 s each on 16 vCPUs (AMD EPYC).", "r²SCAN single point in our DFT code (71 atoms): 125 s on 16 vCPUs (AMD EPYC).", "r²SCAN single point in our DFT code, 3 runs (98 to 171 atoms): 54 to 420 s each on 16 vCPUs (AMD EPYC)."]}